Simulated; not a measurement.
{"formula": "RbAgAuBr6", "space_group": "P1", "property": "effective masses", "method": {"name": "r²SCAN+rVV10 without spin–orbit coupling or phonons, as the bare bands' conductivity masses, averaged over each edge's carriers at 300 K", "program": "The DFT code and BoltzTraP2 26.3.1"}, "notes": ["A carrier's mass is the harmonic mean over directions.", "The distance to the next band is the least at one k-point, among the states within 0.1 eV of the edge.", "A density-of-states mass is that of one band with both spins which would hold as many carriers.", "The moments are held in their order, which a real crystal may have lost at 300 K. Another order, even of nearly the same energy, can halve or double a heavy mass.", "Coordinates of k are in the reciprocal axes of the conventional cell.", "The remaining notes are on the crystal's structure and ground state.", "r²SCAN+rVV10 can choose the wrong magnetic order, or give one to a crystal that really has none."], "caution": "Some of these results are doubtful; see the notes after them.", "values": {"electron_mass_mₑ": 5.6, "electron_masses_by_direction_mₑ": {"at 13° from [011]": 3.7, "at 16° from [01−1]": 5.8, "at 15° from a": 10}, "electron_density_of_states_mass_mₑ": 3.3, "effective_density_of_conduction_states_at_300_K_per_cm3": 1.5e+20, "conduction_bottom_at": "zone-boundary point k = (0.5, 0, −0.5)", "distance_to_the_next_conduction_band_of_its_spin_eV": 0.61, "distance_to_the_conduction_bottom_of_the_other_spin_eV": 0.65, "hole_mass_mₑ": 4.1, "hole_masses_by_direction_mₑ": {"at 16° from [10−1]": 1.9, "at 7° from [110]": 6.0, "at 7° from [1−11]": 21}, "hole_density_of_states_mass_mₑ": 4.0, "effective_density_of_valence_states_at_300_K_per_cm3": 2e+20, "valence_top_at": "near k = (0.25, −0.29, 0.24)", "distance_to_the_next_valence_band_of_its_spin_eV": 0.42, "distance_to_the_valence_top_of_the_other_spin_eV": 0.4}, "structure": {"cell": {"a": 6.516, "b": 7.033, "c": 7.461, "alpha": 85.12, "beta": 102.17, "gamma": 116.44}, "sites": [["Rb", "1a", 0, 0, 0], ["Ag", "1a", 0.7783, 0.3787, 0.2506], ["Au", "1a", 0.4267, 0.4544, 0.5515], ["Br", "1a", 0.1573, 0.5938, 0.1414], ["Br", "1a", 0.408, 0.1488, 0.393], ["Br", "1a", 0.4561, 0.7416, 0.7303], ["Br", "1a", 0.5789, 0.1836, -0.058], ["Br", "1a", 0.821, 0.6751, 0.4878], ["Br", "1a", 1.0227, 0.2402, 0.5873]], "relaxed_in": "r²SCAN+rVV10", "starting_structure": "a calculated one from the Alexandria database"}, "ground_state": {"method": "r²SCAN+rVV10", "program": "dft", "energy_above_hull_meV_per_atom": 82, "magnetic_order": "ferromagnetic", "kind_of_order_is_decided_in_this_method": false}, "notes_on_the_results": {"notes": ["The gap of these bands, 0.32 eV, is well under HSE06's, 1.03, so their edges may be other states than the real ones, or have other shapes.", "The remaining notes are on the crystal's structure and ground state.", "The crystal's relaxation moved far from the starting structure.", "The magnetic order is undecided, since the lowest states are too close to rank with confidence.", "The gap depends on the order: in r²SCAN+rVV10 and on the same k-points, another state, with opposed spins and no net moment, has a gap that is 0.09 eV wider.", "In r²SCAN+rVV10, a gap as narrow as this crystal's is often half the real one, or less."], "on_the_method": {"known_error": "We have no test on magnets or on bands as narrow as its electrons' and holes', whose masses depend strongly on the functional, and whose real carriers often hop as small polarons."}}, "run_times": {"this_property": ["r²SCAN+rVV10 single point with band energies, 6 runs (9 atoms, 144 k-points, spin-polarised): from 28 s (bands at 1 k-point) to 50 s (bands at 320 k-points) on 16 vCPUs (Intel Xeon), summing to 4.2 min.", "BoltzTraP2, band interpolation and Boltzmann transport (9 atoms, 3 bands, 538 irreducible k-points): 7 s on 4 vCPUs (Intel Xeon).", "Together these used 67 vCPU-minutes."]}}